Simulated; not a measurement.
{"formula": "Ca3In4Sn", "space_group": "Cmcm", "property": "optical response and colour of a metal", "method": {"name": "r²SCAN", "program": "dft", "known_error": "In our tests on 21 metals, its reflectance near 633 nm missed the measured one by 4 percentage points in the median, but by 19 to 28 in copper, TiN and AuAl₂, and in an earlier test by 38 in VN."}, "notes": ["The spectrum is that of independent particles, without local fields or spin–orbit coupling. The free electrons' damping isn't calculated, but taken as 0.1 eV. The transitions between bands are smeared by 0.1 eV, and their lifetimes, which would smooth peaks and dips, are left out.", "A reflectance is a flat surface's at normal incidence, and the colour is that of its mirror reflection in daylight. They and ε are means over polarisations. The film is free-standing and has that mean ε, and the sunlight is AM1.5G. The sphere is far smaller than the wavelength, and a value for a range is a mean over photon energy.", "The lowest plasmon is taken as the first energy at which ε₁ rises through zero with an ε₂ under 2, or under 5 if that zero is sharp. The strongest peak of energy loss can lie far higher. Over 8 eV ε₁ often grazes zero, so the plasmon can be many eV wide, and another zero could have counted. Its energy hasn't been tested against measurement."], "values": {"unscreened_plasma_energy_of_free_electrons_eV": 2.36, "least_unscreened_plasma_energy_over_polarisations_eV": 1.91, "polarisation_of_plasmon_and_onset": "along a", "lowest_plasmon_eV": 11.62, "interband_onset_eV": null, "reflectance_percent": {"450 nm": 63, "550 nm": 58, "633 nm": 56, "650 nm": 57}, "permittivity_at_633_nm": {"ε1": 3.1, "ε2": 28}, "interband_ε2": {"0.5 eV": 31, "0.75 eV": 26, "1 eV": 21, "1.25 eV": 23, "1.5 eV": 29, "2 eV": 27, "3 eV": 15, "5 eV": 4.5}, "colour_CIELAB": {"L*": 81, "a*": 0, "b*": -4, "C*": 4}, "sunlight_absorbed_by_an_opaque_piece_percent": 43, "daylight_through_a_10_nm_film_percent": 16, "width_of_hyperbolic_range_eV": 0.0, "absorption_of_a_small_sphere_in_water_um2_per_um3": {"400 to 700 nm": 12, "700 to 1350 nm": 3.8}, "mean_interband_ε2_from_800_to_2500_nm": 25}, "structure": {"cell": {"a": 4.961, "b": 11.413, "c": 15.96}, "sites": [["Ca", "4c", 0, 0.1435, 0.25], ["Ca", "8f", 0, 0.4103, 0.1107], ["In", "8f", 0, 0.1155, 0.0366], ["In", "8f", 0, 0.2931, 0.6028], ["Sn", "4c", 0, 0.8558, 0.25]], "relaxed_in": "r²SCAN", "starting_structure": "a calculated one, made by putting other elements into a structure from the Materials Project or the Crystallography Open Database and relaxing it with the learned potential PET-OMat"}, "ground_state": {"method": "r²SCAN", "program": "dft", "energy_above_hull_meV_per_atom": 48, "magnetic_order": "none"}, "notes_on_the_results": {"notes": ["The free electrons' plasma energy is 2.36 eV (3.0 along a, 2.0 along b and 1.9 along c). The plasmon is given for light polarised along a, where the crystal conducts best. That polarisation's ε₁ first rises through zero at 0.86 eV, but with an ε₂ of 25 that is too damped to count as a plasmon. The lowest zero that is sharp, or has little loss, is the plasmon at 11.62 eV.", "Up to 8 eV, the mean ε₂ of the transitions between bands has a local peak of 31 at 1.7 eV. For light polarised along a, the ε₂ of the transitions between bands is already over 1 at 0.3 eV, the lowest energy that is looked at, so no onset is given. A clear window, in which it stays under 1 just above the plasmon, is looked for only where the plasmon lies under 5 eV.", "At 633 nm, by axis, ε is 6.1 + 19i along a, 4.3 + 33i along b and −1.2 + 32i along c. Depending on the polarisation, it reflects 48% along a, 59% along b and 61% along c, a contrast of 13 points.", "The absorption of a small sphere of it in water has no strong, clear peak between 0.5 and 5 eV, but rises to 118 μm² per μm³ by 5 eV. The sphere's plasmon needs ε₁ near −3.5 and a small ε₂.", "From 1.90 eV to 2.50 eV, ε₁ is negative for one polarisation and positive for another, and that is the widest of several such stretches. But to count as hyperbolic it has to be larger in size than ε₂ in both, and no such range is 0.05 eV wide. Within that stretch it comes nearest at 2.26 eV, where ε is 6.3 + 24i along a, −0.85 + 27i along b and −6.5 + 25i along c."]}, "run_times": {"this_property": ["r²SCAN single point with independent-particle optics (16 atoms, 180 k-points, 251 bands, k·p interpolation between the k-points): 92 s on 16 vCPUs (AMD EPYC)."]}}